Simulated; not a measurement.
{"formula": "Na3AlP2", "space_group": "Ibam", "property": "Seebeck coefficient against doping and temperature", "of": {"carriers": "electrons"}, "method": {"name": "Boltzmann equation at a constant relaxation time, on r²SCAN's bands with spin–orbit coupling", "program": "The DFT code and BoltzTraP2 26.3.1", "known_error": "In our only tests with gaps over 1 eV in r²SCAN, on three oxides and TiCoSb, whose gaps reach 2.2 eV, it fell short of all 14 measured coefficients, typically by a third."}, "notes": ["BoltzTraP2 interpolated the bands from 295 k-points that symmetry leaves distinct, and misses further points near the edges by about 2 meV.", "Each mass is that of one parabolic band with as many electrons and the same conductivity or Seebeck coefficient.", "The values without an axis are for grains of all orientations side by side.", "While one sign of carrier conducts, the coefficient depends on how the relaxation time changes with energy, and not on its length. The second set of values has scattering in proportion to the density of states, which in doped crystals missed measurements by more, nearly always falling short, and sometimes had the wrong sign.", "Doping only moves the Fermi level in the static crystal's bands, which is crude at 10²¹ per cm³. Phonon drag and polarons are left out, and whether the crystal can be so doped or so heated isn't calculated.", "The remaining notes are on the crystal's structure and ground state.", "The gap in r²SCAN is typically 20 to 30% too narrow, by our tests."], "values": {"net_doping_per_cm3": [1e+18, 1e+19, 1e+20, 1e+21], "seebeck_coefficient_microvolt_per_K": {"300 K": [-471, -277, -117, -38], "600 K": [-579, -382, -200, -71], "900 K": [-643, -446, -255, -99]}, "seebeck_coefficient_with_scattering_by_density_of_states_microvolt_per_K": {"300 K": [-415, -223, -68, -17], "600 K": [-508, -312, -134, -27], "900 K": [-566, -369, -182, -41]}, "seebeck_coefficient_by_axis_microvolt_per_K": {"a": {"300 K": [-470, -276, -116, -32], "600 K": [-573, -377, -193, -64], "900 K": [-634, -437, -246, -94]}, "b": {"300 K": [-472, -278, -118, -40], "600 K": [-584, -388, -207, -71], "900 K": [-649, -451, -261, -94]}, "c": {"300 K": [-472, -278, -117, -40], "600 K": [-579, -382, -200, -76], "900 K": [-645, -448, -258, -107]}}, "conductivity_over_relaxation_time_1e18_per_ohm_m_s": {"300 K": [0.056, 0.56, 5.6, 52], "600 K": [0.055, 0.55, 5.5, 50], "900 K": [0.053, 0.53, 5.3, 46]}, "conductivity_over_relaxation_time_by_axis_1e18_per_ohm_m_s": {"a": {"300 K": [0.053, 0.53, 5.2, 42], "600 K": [0.051, 0.51, 5.0, 40], "900 K": [0.047, 0.47, 4.6, 37]}, "b": {"300 K": [0.043, 0.43, 4.3, 47], "600 K": [0.044, 0.44, 4.4, 44], "900 K": [0.043, 0.43, 4.3, 40]}, "c": {"300 K": [0.072, 0.72, 7.2, 67], "600 K": [0.071, 0.71, 7.1, 65], "900 K": [0.069, 0.69, 6.8, 62]}}, "fermi_level_above_the_conduction_band_bottom_eV": {"300 K": [-0.07, -0.01, 0.09, 0.33], "600 K": [-0.21, -0.09, 0.05, 0.32], "900 K": [-0.37, -0.19, 0.01, 0.3]}, "conductivity_mass_in_electron_masses": {"300 K": [0.5, 0.5, 0.51, 0.54], "600 K": [0.51, 0.51, 0.51, 0.57], "900 K": [0.53, 0.53, 0.54, 0.61]}, "seebeck_mass_in_electron_masses": {"300 K": [0.84, 0.85, 0.94, 1.3], "600 K": [0.97, 0.97, 1.0, 1.2], "900 K": [1.1, 1.1, 1.1, 1.2]}, "highest_power_factor_over_relaxation_time_1e10_W_per_m_K2_s": {"300 K": 8.3, "600 K": 28, "900 K": 50}, "doping_at_that_power_factor_per_cm3": {"300 K": 5e+20, "600 K": 5e+20, "900 K": 6e+20}, "seebeck_coefficient_at_that_power_factor_microvolt_per_K": {"300 K": -58, "600 K": -103, "900 K": -134}, "with_a_coefficient_of_at_least_100_microvolt_per_K": {"highest_power_factor_over_relaxation_time_1e10_W_per_m_K2_s": {"300 K": 7.9}, "doping_at_that_power_factor_per_cm3": {"300 K": 1e+20}, "seebeck_coefficient_at_that_power_factor_microvolt_per_K": {"300 K": -100}}, "gap_of_these_bands_eV": 1.87}, "structure": {"cell": {"a": 6.758, "b": 13.198, "c": 6.003}, "sites": [["Na", "4a", 0, 0, 0.25], ["Na", "8j", 0.1881, 0.3091, 0], ["Al", "4b", 0.5, 0, 0.25], ["P", "8j", 0.1975, 0.6013, 0]], "relaxed_in": "r²SCAN", "starting_structure": "a measured one from the Crystallography Open Database"}, "ground_state": {"method": "r²SCAN", "program": "dft", "energy_above_hull_meV_per_atom": 0, "magnetic_order": "none"}, "notes_on_the_results": {"notes": ["The bands have a gap of 1.87 eV, against a gap of 1.87 eV without spin–orbit coupling.", "Within 0.3 eV of their bottom, the conduction bands have minima at a point near k = (0, 0.99, 0.26) (2 valleys), at Γ (one valley, 0.10 eV higher) and at Γ (one valley, 0.19 eV higher). Here k is in the reciprocal axes of the conventional cell. Valleys with a barrier of under 15 meV between them count as one.", "The highest power factor is sought among the dopings of 10¹⁷ to 10²¹ per cm³ that give the coefficient the carriers' own sign, and leave the Fermi level within 0.5 eV of the gap. At 300 K its coefficient is under 100 μV/K in size, so the carriers' own conduction of heat would leave a poor thermoelectric."]}, "run_times": {"this_property": ["r²SCAN+SOC single point with band energies, 3 runs (12 atoms, 32 k-points): from 10 s (bands at 32 k-points) to 34 s (bands at 200 k-points) on 16 vCPUs (Intel Xeon), summing to 64 s.", "BoltzTraP2, band interpolation and Boltzmann transport (12 atoms, 10 bands, 295 irreducible k-points): 5 s on 4 vCPUs (AMD EPYC).", "BoltzTraP2, band interpolation and search for valleys (12 atoms, 10 bands, 295 irreducible k-points): 2 s on 4 vCPUs (AMD EPYC).", "Together these used 18 vCPU-minutes."]}}